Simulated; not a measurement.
{"formula": "CoPt12In3", "space_group": "P4/mmm", "property": "relaxed structure and formation energy", "method": {"name": "r²SCAN", "program": "our DFT code", "known_error": "On magnetic metals in our tests, it missed measured formation enthalpies by 0.08 eV per atom and volumes by 2% on average. Its competing phases and elements may have used any of our builds. Put on one zero, their energies agreed within 0.13 meV per atom in nine of ten, but about one magnetic run in fifty ended in another state."}, "notes": ["A learned potential took the relaxation's first steps, and DFT finished it. No distortion of lower symmetry was looked for, except any that an order of spins or orbitals brings, so the crystal may be unstable against one.", "The values with spin–orbit coupling rest on a further run, with no atom moved and the spins started along c. All the others leave it out. In our tests on six compounds, our DFT code and VASP differed by 0.01 eV per atom on average in the coupling's effect on the formation energy.", "The hull is built from a list of measured and predicted phases of these elements, in the same method. Most of those were relaxed by a learned potential and then loosely by DFT, which in a few left the potential's cell as it was.", "In our tests the cohesive energies of 22 transition metals missed by 0.4 eV per atom on average, and a compound carries its elements' errors in proportion.", "The states at the Fermi level are averaged over about 0.1 eV.", "A label such as Pt1 counts that element's sites, in the structure's order.", "Our list of phases has no other structure of this formula, so none was compared.", "r²SCAN puts the magnetic metals Cr, Fe and Co too low in energy beside many of their compounds, so one that has been made can seem unstable, most of all where that element is among its competing phases. In our tests, the formation energies of CoSb, Co₂P, Zr₂Co, HfCo₂, FeGe, FeSi and Cr₃Si lay about 0.1 to 0.2 eV per atom above measured ones, but those of Pt's alloys with Cr or Fe (CrPt₃, FePt, FePt₃ and Fe₃Pt) lay about as far below.", "r²SCAN can give a metal moments that are too large, or that the real one lacks, and can choose the wrong order."], "caution": "Some of these results are doubtful; see the notes after them.", "values": {"formation_energy_eV_per_atom": -0.35, "energy_above_hull_meV_per_atom": 8, "cohesive_energy_eV_per_atom": 5.36, "band_gap_eV": 0.0, "states_at_fermi_level_per_eV_per_atom": 0.79, "unenhanced_sommerfeld_coefficient_mJ_per_K2_per_mol_of_atoms": 1.86, "density_g_per_cm3": 18.08, "volume_Å3_per_atom": 15.76, "magnetic_order": "ferromagnetic", "kind_of_order_is_decided_in_this_method": false, "net_moment_μB_per_formula_unit": 3.55, "formation_energy_with_spin_orbit_eV_per_atom": -0.319, "band_gap_with_spin_orbit_eV": 0.0, "states_at_fermi_level_with_spin_orbit_per_eV_per_atom": 0.76, "dimensions_of_bonding": 3, "is_polar": false, "nearest_neighbours_Å": {"Co–Pt": 2.72, "Pt–Pt": 2.72, "Pt–In": 2.81}, "neighbours": {"Co": "12 Pt (8 at 2.72 and 4 at 2.81 Å) [cuboctahedron]", "Pt1": "8 Pt at 2.72 Å and 4 Co at 2.81 Å [cuboctahedron]", "Pt2 and Pt3": "4 In at 2.81 Å and 8 Pt at 2.84 to 2.85 Å [cuboctahedron]", "Pt4": "2 Co at 2.72 Å, 8 Pt (2 at 2.72, 4 at 2.81 and 2 at 2.85 Å) and 2 In at 2.86 Å [cuboctahedron]", "Pt5": "8 Pt (4 at 2.81 and 4 at 2.84 Å) and 4 In at 2.84 Å [cuboctahedron]", "In1 and In2": "12 Pt at 2.81 to 2.86 Å [cuboctahedron]"}, "shortest_distances_of_other_pairs_Å": {"Co–In": 3.91, "Co–Co": 3.98, "In–In": 3.98}, "lowest_mixture_of_other_formulas": [{"formula": "Pt3In", "space_group": "Pm-3m", "share_of_atoms": 0.75, "formation_energy_eV_per_atom": -0.433, "structure_is_from": "the Materials Project"}, {"formula": "Co2Pt7", "space_group": "Fmmm", "share_of_atoms": 0.188, "formation_energy_eV_per_atom": -0.123, "structure_is_by_analogy": true}, {"formula": "CoPt2", "space_group": "I4/mmm", "share_of_atoms": 0.062, "formation_energy_eV_per_atom": -0.152, "structure_is_from": "Alexandria"}], "energy_above_that_mixture_meV_per_atom": 8}, "structure": {"cell": {"a": 3.979, "c": 15.926}, "sites": [["Co", "1a", 0, 0, 0], ["Pt", "1c", 0.5, 0.5, 0], ["Pt", "1d", 0.5, 0.5, 0.5], ["Pt", "2h", 0.5, 0.5, 0.2452], ["Pt", "4i", 0, 0.5, 0.1167], ["Pt", "4i", 0, 0.5, 0.3727], ["In", "1b", 0, 0, 0.5], ["In", "2g", 0, 0, 0.2456]], "relaxed_in": "r²SCAN", "before_relaxation": {"source": "a calculated one from the Alexandria database", "space_group": "P4/mmm", "cell": {"a": 4.016, "c": 16}, "sites": [["Co", "1a", 0, 0, 0], ["Pt", "1c", 0.5, 0.5, 0], ["Pt", "1d", 0.5, 0.5, 0.5], ["Pt", "2h", 0.5, 0.5, 0.2444], ["Pt", "4i", 0, 0.5, 0.1158], ["Pt", "4i", 0, 0.5, 0.3725], ["In", "1b", 0, 0, 0.5], ["In", "2g", 0, 0, 0.2453]]}}, "notes_on_the_results": {"notes": ["The formation energy is relative to ferromagnetic fcc Co (lower in r²SCAN than its usual form), fcc Pt and tetragonal In.", "The relaxed crystal is itself among the listed phases, one from Alexandria.", "The magnetic order is undecided, since the lowest states are too close to rank with confidence."]}, "run_times": {"relaxation_and_ground_state": ["The learned potential PET-OMat, first guess at the structure, which DFT may not use (16 atoms): 10 s on 4 vCPUs (AMD EPYC).", "Our DFT code, r²SCAN single point, 2 runs (16 atoms): 13 s (32 k-points, spin-polarised) and 21 s (243 k-points, light settings) on 4 vCPUs (Intel Xeon).", "Our DFT code, r²SCAN single point, 13 runs (spin-polarised): from 11 s (16 atoms, 200 k-points, light settings) to 2.7 min (32 atoms, 576 k-points) on 16 vCPUs, summing to 12 min.", "Our DFT code, r²SCAN relaxation (16 atoms, 196 k-points, spin-polarised, 5 steps): 14 s on 16 vCPUs (AMD EPYC).", "Our DFT code, r²SCAN single point with band energies (16 atoms, 1,152 k-points, bands at 111 k-points, spin-polarised): 44 s on 16 vCPUs (AMD EPYC).", "Our DFT code, r²SCAN single point with density of states (16 atoms, 98 k-points, 784-point k-mesh for the density of states, spin-polarised): 44 s on 16 vCPUs (Intel Xeon).", "Our DFT code, r²SCAN+SOC single point with density of states (16 atoms, 98 k-points, 784-point k-mesh for the density of states): 87 s on 16 vCPUs (Intel Xeon).", "Together these used 4.1 vCPU-hours."]}}